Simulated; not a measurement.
{"formula": "Cu3Ta7O19", "space_group": "P6_3/m", "property": "refractive index and optical absorption", "method": {"name": "r²SCAN by independent particles, moved to HSE06's gap, without excitons, local fields, phonons or spin–orbit coupling", "program": "dft", "known_error": "In our tests on 54 crystals with direct gaps over 1.2 eV, it missed the refractive index measured below the gap by 3% on average, while Abbe numbers were about a quarter too high, and absorption near the edge was often only half the measured."}, "notes": ["The onsets share the error of HSE06's gap. In our tests on 25 oxides of early transition metals to which it gave 2 to 4 eV, HSE06 missed the measured gap, mostly an edge of absorption, by 0.4 eV on average, and was usually too wide.", "The remaining notes are on the crystal's structure and ground state.", "r²SCAN binds monovalent Cu in oxides too weakly against divalent Cu and the metal, by about 0.1 eV for each Cu atom in our test against measurement. So it makes Cu₂O unstable against CuO and Cu, though the real one is stable.", "r²SCAN puts Cu's and Ag's filled d levels too high, so such a compound's gap is typically 0.8 to 1.5 eV too narrow, and can close."], "structure": {"cell": {"a": 6.229, "c": 20.213}, "sites": [["Cu", "6g", 0.5, 0, 0], ["Ta", "2b", 0, 0, 0], ["Ta", "12i", 0.0295, 0.3354, 0.1566], ["O", "4e", 0, 0, 0.1623], ["O", "4f", "1/3", "2/3", 0.1376], ["O", "6h", 0.0749, 0.362, 0.25], ["O", "12i", 0.029, 0.2773, 0.0563], ["O", "12i", 0.0855, 0.4196, 0.6543]], "relaxed_in": "r²SCAN", "starting_structure": "a calculated one from the Materials Project"}, "values": {"refractive_index_at_long_wavelengths": 2.3, "electronic_permittivity": 5.31, "refractive_index_at_589_nm": 2.42, "refractive_index_at_589_nm_by_polarisation": {"across c": 2.39, "along c": 2.49}, "birefringence_at_long_wavelengths": 0.053, "birefringence_at_589_nm": 0.102, "abbe_number": null, "onset_of_direct_absorption_at_1_per_μm_eV": 2.88, "onset_above_band_gap_eV": 0.42, "onset_of_direct_absorption_at_10_per_μm_eV": 3.15, "direct_absorption_at_589_nm_per_μm": 0, "efficiency_of_an_ideal_solar_cell_0.5_μm_thick_by_direct_absorption_percent": 6.1}, "ground_state": {"method": "r²SCAN", "program": "dft", "energy_above_hull_meV_per_atom": 20, "magnetic_order": "none"}, "notes_on_the_results": {"notes": ["Every transition is moved up by 1.09 eV, which makes the least direct gap 2.63 eV, as in HSE06. The band gap in HSE06 is 2.45 eV, and without phonons nothing is absorbed between the two.", "The transition across r²SCAN's least direct gap, at M, is weak: its Kane energy 2|p|²/m is 0.02 eV, as a mean over polarisations (0.02 across c and 0.01 along c). That is summed over the 2 transitions within about 0.03 eV of the lowest. The first transition at that point whose mean Kane energy is 1 eV or more lies 2.68 eV higher.", "Some polarisation reaches 1 per μm at 2.85 eV, and at 2.95 eV all of them do, a spread of 0.10 eV. By axis, it is first reached at 2.95 eV across c and 2.85 eV along c.", "Up to 10 eV, the mean ε₂, smoothed, has peaks of 2.5 at 4.2 eV, 7.5 at 6.5 eV and 5.1 at 9.5 eV.", "The mean index rises by 0.1262 from 656 to 486 nm, for an Abbe number of 11.3, which doesn't count, since the crystal absorbs at or near those wavelengths.", "Sunlight (AM1.5G) offers 6.8 mA/cm² above the band gap of 2.45 eV, of which a film 500 nm thick on a mirror, with no reflection at its front, absorbs 3.1 by direct transitions. With only the radiative loss of a perfect absorber with that gap, a film's efficiency would be 6.1%."]}, "run_times": {"this_property": ["HSE06 single point (58 atoms, 16 k-points): 45 s on 16 vCPUs (AMD EPYC).", "r²SCAN single point with independent-particle optics, 2 runs (58 atoms, 50 k-points): 41 s (1 k-point for the optics, 148 empty bands) and 22 min (224 empty bands) on 16 vCPUs (AMD EPYC).", "Together these used 6.2 vCPU-hours."]}}